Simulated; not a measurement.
{"formula": "Pb4(BO3)2(SO4)", "space_group": "P2_1/c", "property": "relaxed structure and ground state", "method": {"name": "r²SCAN+rVV10", "program": "dft", "spin_orbit_shift_from": {"band gap": "r²SCAN+rVV10+SOC", "formation energy": "r²SCAN+rVV10+SOC"}, "in_general": "The crystal is relaxed with density functional theory in a plane-wave PAW code, using r²SCAN+rVV10, with spin. That is r²SCAN, a meta-GGA functional, with the nonlocal rVV10 term for dispersion forces. DFT starts from a learned potential's guess (PET-MAD or PET-OMat) where that lies near the starting structure, and from the starting structure too where the guess goes far. A few collinear magnetic orders are tried wherever a moment survives, and the relaxation keeps the starting symmetry unless such an order lowers it. All this is at 0 K, for perfectly ordered crystals, without zero-point energy, spin–orbit coupling or a Hubbard U.", "caveats": ["The edges weren't searched for, so the gap with spin–orbit coupling may be narrower."]}, "values": {"volume_Å3_per_atom": 14.35, "density_g_per_cm3": 7.1, "formation_energy_eV_per_atom": -1.84, "cohesive_energy_eV_per_atom": 5.17, "band_gap_eV": 3.44, "least_direct_gap_eV": 3.62, "formation_energy_with_spin_orbit_eV_per_atom": -1.765, "band_gap_with_spin_orbit_eV": 3.18, "magnetic_order": "none"}, "structure": {"cell": {"a": 6.914, "b": 15.777, "c": 9.504, "beta": 109.77}, "sites": [["Pb", "4e", -0.0012, 0.178, 0.4241], ["Pb", "4e", 0.1376, 0.0618, 0.7986], ["Pb", "4e", 0.3507, 0.0704, 0.1996], ["Pb", "4e", 0.4505, 0.6731, 0.9075], ["B", "4e", 0.2005, 0.245, 0.2254], ["B", "4e", 0.2673, 0.5026, 1.0007], ["S", "4e", 0.2883, 0.6339, 0.5104], ["O", "4e", 0.052, 0.2008, 0.7397], ["O", "4e", 0.0891, 0.5968, 0.5024], ["O", "4e", 0.181, 0.5078, 0.8465], ["O", "4e", 0.2346, 0.0675, 0.5769], ["O", "4e", 0.2546, 0.2437, 0.0997], ["O", "4e", 0.2822, 0.1836, 0.3346], ["O", "4e", 0.3009, 0.7247, 0.5572], ["O", "4e", 0.3157, 0.6285, 0.3626], ["O", "4e", 0.3885, 0.5687, 0.0755], ["O", "4e", 0.4573, 0.5884, 0.626]], "relaxed_in": "r²SCAN+rVV10", "starting_structure": "a measured one from the Crystallography Open Database", "before_relaxation": {"space_group": "P2_1/c", "cell": {"a": 6.936, "b": 15.878, "c": 9.605, "beta": 110.77}, "sites": [["Pb", "4e", 0.0065, 0.1779, 0.4249], ["Pb", "4e", 0.1447, 0.0603, 0.7964], ["Pb", "4e", 0.3497, 0.0714, 0.2047], ["Pb", "4e", 0.4379, 0.6756, 0.9053], ["B", "4e", 0.2041, 0.2479, 0.2257], ["B", "4e", 0.263, 0.5039, 0.9989], ["S", "4e", 0.2847, 0.6338, 0.512], ["O", "4e", 0.0576, 0.1973, 0.7388], ["O", "4e", 0.0853, 0.5986, 0.4966], ["O", "4e", 0.1791, 0.5066, 0.8438], ["O", "4e", 0.2309, 0.0648, 0.5754], ["O", "4e", 0.2607, 0.2471, 0.1042], ["O", "4e", 0.2796, 0.1848, 0.3329], ["O", "4e", 0.2956, 0.7232, 0.5596], ["O", "4e", 0.3177, 0.631, 0.369], ["O", "4e", 0.3844, 0.5701, 0.0724], ["O", "4e", 0.4489, 0.589, 0.6284]]}}, "measured": ["Measured at 294 K: a = 6.936 Å, b = 15.878 Å, c = 9.605 Å and β = 110.77° (Ruan et al., Journal of Solid State Chemistry, 2018; COD 1561146). The relaxed volume is 1.4% smaller. In the measured cell, the relaxed fractional coordinates put every atom within 0.10 Å of its measured place."], "notes_on_the_results": {"notes": ["Relaxed Pb₄(BO₃)₂(SO₄): space group P2_1/c, 68 atoms in the primitive cell, 14.35 Å³ per atom, 7.10 g/cm³", "Neighbours: Pb1 has 7 O at 2.33 to 2.96 Å [1 more O at 3.19 Å]. Pb2 has 5 O at 2.29 to 2.89 Å [2 more O at 3.22 to 3.25 Å]. Pb3 has 6 O at 2.28 to 2.90 Å [1 more O at 3.03 Å]. Pb4 has 6 O at 2.43 to 3.00 Å [1 more O at 3.14 Å]. B1 and B2 have 3 O at 1.37 to 1.39 Å. S has 4 O (1 at 1.47, 1 at 1.48 and 2 at 1.49 Å). O1 has 1 B at 1.38 Å and 3 Pb (1 at 2.29, 1 at 2.70 and 1 at 2.92 Å). O2 has 1 S at 1.47 Å and 1 Pb at 2.89 Å (S–O–Pb 138°). O3 and O9 have 1 B at 1.38 to 1.39 Å and 2 Pb at 2.28 to 2.44 Å. O4 and O6 have 1 B at 1.38 to 1.39 Å and 3 Pb at 2.34 to 2.71 Å. O5 has 1 B at 1.37 Å and 3 Pb (1 at 2.33, 1 at 2.45 and 1 at 2.90 Å). O7 has 1 S at 1.49 Å and 2 Pb at 2.59 and 2.63 Å. O8 has 1 S at 1.48 Å and 2 Pb at 2.73 and 2.96 Å. O10 has 1 S at 1.49 Å and 3 Pb (1 at 2.68, 1 at 2.77 and 1 at 3.00 Å). The shortest Pb–B distance is 2.90 Å and Pb–Pb 3.59 Å.", "Formation energy: −1.840 eV per atom, from fcc Pb (space group Fm-3m), α-rhombohedral B (space group R-3m), orthorhombic S₈ (space group Fddd) and O₂ molecules.", "Magnetism: no moments survive from a start with parallel spins.", "Band gap (r²SCAN+rVV10): 3.44 eV, indirect, from the zone-boundary point k = (0, 0.5, 0.5) to Γ. The least direct gap is 3.62 eV, at Γ. Here k is in the reciprocal axes of the conventional cell.", "Band gap in r²SCAN+rVV10, with spin–orbit coupling: 3.18 eV, against 3.44 eV without it. The edges weren't searched for, so the gap with it may be narrower. With it the least direct gap is 3.36 eV.", "In r²SCAN+rVV10 the coupling raises the formation energy by 0.075 eV per atom, to −1.765."]}, "run_times": {"this_calculation": ["The learned potential PET-MAD, first guess at the structure, which DFT may not use (68 atoms): 17 s on 4 vCPUs (Intel Xeon).", "r²SCAN+rVV10 single point, 2 runs (68 atoms): 13 s (8 k-points) and 33 s (12 k-points, spin-polarised) on 16 vCPUs (Intel Xeon).", "r²SCAN+rVV10 relaxation, 2 runs (68 atoms): 57 s (40 k-points, 2 steps) and 84 s (12 k-points, 10 steps) on 16 vCPUs (Intel Xeon).", "r²SCAN+rVV10 single point with band energies, 2 runs (68 atoms, 12 k-points): 47 s (bands at 25 k-points) and 62 s (bands at 49 k-points) on 16 vCPUs (AMD EPYC).", "r²SCAN+rVV10+SOC single point with band energies (68 atoms, 8 k-points, bands at 14 k-points): 2.0 min on 16 vCPUs (Intel Xeon).", "Together these used 1.9 vCPU-hours."]}}